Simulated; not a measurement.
{"formula": "CaLaIn2", "space_group": "P4/mmm", "property": "relaxed structure and formation energy", "method": {"name": "r²SCAN", "program": "dft", "known_error": "On alloys and other crystals with few anions or none in our tests, it missed measured formation enthalpies by 0.05 eV per atom and volumes by 1.5% on average. Its competing phases and elements may have used any of our builds. Put on one zero, their energies agreed within 0.13 meV per atom in nine of ten, but about one magnetic run in fifty ended in another state."}, "notes": ["A learned potential took the relaxation's first steps, and DFT finished it. No distortion of lower symmetry was looked for, except any that an order of spins or orbitals brings, so the crystal may be unstable against one.", "The hull is built from a list of measured and predicted phases of these elements, in the same method. Most of those were relaxed by a learned potential and then loosely by DFT, which in a few left the potential's cell as it was.", "The states at the Fermi level are averaged over about 0.1 eV.", "The formation energy is relative to fcc Ca, double hcp La and tetragonal In."], "structure": {"cell": {"a": 5.48, "c": 4.001}, "sites": [["Ca", "1a", 0, 0, 0], ["La", "1c", 0.5, 0.5, 0], ["In", "2e", 0, 0.5, 0.5]], "relaxed_in": "r²SCAN", "before_relaxation": {"source": "a calculated one from the Alexandria database", "space_group": "P4/mmm", "cell": {"a": 5.523, "c": 3.962}, "sites": [["Ca", "1a", 0, 0, 0], ["La", "1c", 0.5, 0.5, 0], ["In", "2e", 0, 0.5, 0.5]]}}, "values": {"formation_energy_eV_per_atom": -0.604, "energy_above_hull_meV_per_atom": 19, "cohesive_energy_eV_per_atom": 3.31, "band_gap_eV": 0.0, "states_at_fermi_level_per_eV_per_atom": 0.52, "unenhanced_sommerfeld_coefficient_mJ_per_K2_per_mol_of_atoms": 1.23, "density_g_per_cm3": 5.65, "volume_Å3_per_atom": 30.04, "magnetic_order": "none", "dimensions_of_bonding": 3, "is_polar": false, "nearest_neighbours_Å": {"Ca–In": 3.39, "La–In": 3.39}, "neighbours": {"Ca": "8 In at 3.39 Å and 4 La at 3.87 Å", "La": "8 In at 3.39 Å, 4 Ca at 3.87 Å and 2 La at 4.00 Å", "In": "4 Ca at 3.39 Å and 4 La at 3.39 Å"}, "shortest_distances_of_other_pairs_Å": {"In–In": 3.87}, "lowest_mixture_of_other_formulas": [{"formula": "CaIn", "space_group": "I4/mmm", "share_of_atoms": 0.5, "formation_energy_eV_per_atom": -0.586, "structure_is_from": "the Materials Project"}, {"formula": "LaIn", "space_group": "I4/mmm", "share_of_atoms": 0.5, "formation_energy_eV_per_atom": -0.66, "structure_is_from": "our own calculations"}], "energy_above_that_mixture_meV_per_atom": 19}, "notes_on_the_results": {"notes": ["Another structure of this formula, one built by analogy with a form of CaCeIn₂, in space group Fm-3m, lies 12 meV per atom below the crystal. That structure has a formation energy of −0.616 eV per atom and 29.7 Å³ per atom, and is listed with 4 atoms in its primitive cell. On its own mesh of k-points, that structure's gap is zero in r²SCAN.", "No lower state came from starting with parallel or opposed spins."]}, "run_times": {"relaxation_and_ground_state": ["The learned potential PET-MAD, first guess at the structure, which DFT may not use (4 atoms): 15 s on 4 vCPUs (AMD EPYC).", "r²SCAN single point, 10 runs: from 6 s (4 atoms, 384 k-points, light settings) to 20 s (8 atoms, 160 k-points, spin-polarised, light settings) on 4 vCPUs (Intel Xeon), summing to 1.7 min.", "r²SCAN relaxation (4 atoms, 300 k-points, 4 steps): 15 s on 4 vCPUs (Intel Xeon).", "r²SCAN relaxation (4 atoms, 1,764 k-points, 5 steps): 13 s on 16 vCPUs (Intel Xeon).", "r²SCAN single point with band energies (4 atoms, 350 k-points, bands at 181 k-points): 11 s on 4 vCPUs (Intel Xeon).", "Together these used 13 vCPU-minutes."]}}